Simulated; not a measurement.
{"formula": "VCrPd14", "space_group": "P4/mmm", "property": "Bader charges", "method": {"name": "r²SCAN, with Bader's analysis of the density", "program": "our DFT code", "known_error": "In our tests on over 100 crystals, our DFT code's and VASP's mean charges of an element differed by 0.01 e in the median, and by about 0.3 e at most, in perchlorates, where our DFT code's match a calculation with all the electrons."}, "notes": ["Sites are numbered by element in the order of the structure's list, and are given only where an element's atoms differ by 0.05 e or more.", "A Bader charge is not an oxidation state: in a salt it's usually smaller, and in an alloy it also counts how the atoms share the space.", "Our own script averages the atoms' charges, and gives any maximum of the density on a bond between two like atoms of a non-metal or metalloid to those atoms.", "Electrons between the atoms, as in an electride, count as an atom's unless the density has a maximum there.", "The remaining notes are on the crystal's structure and ground state.", "r²SCAN puts the magnetic metals Cr, Fe and Co too low in energy beside many of their compounds, so one that has been made can seem unstable, most of all where that element is among its competing phases.", "r²SCAN can give a metal moments that are too large, or that the real one lacks, and can choose the wrong order."], "values": {"mean_charges_e": {"V": 1.32, "Cr": 1.06, "Pd": -0.17}, "charges_of_unlike_sites_e": {"Pd1": -0.03, "Pd2": -0.05, "Pd3": -0.04, "Pd4": -0.3, "Pd5": -0.2}, "mean_basin_volumes_Å3": {"V": 9.9, "Cr": 10.3, "Pd": 15.4}}, "structure": {"cell": {"a": 5.493, "c": 7.817}, "sites": [["V", "1a", 0, 0, 0], ["Cr", "1c", 0.5, 0.5, 0], ["Pd", "1b", 0, 0, 0.5], ["Pd", "1d", 0.5, 0.5, 0.5], ["Pd", "2e", 0, 0.5, 0.5], ["Pd", "2f", 0, 0.5, 0], ["Pd", "8r", 0.2486, 0.2486, 0.2425]], "relaxed_in": "r²SCAN", "starting_structure": "a calculated one from the Alexandria database"}, "ground_state": {"method": "r²SCAN", "program": "our DFT code", "energy_above_hull_meV_per_atom": 11, "magnetic_order": "antiferromagnetic"}, "run_times": {"this_property": ["Our DFT code, r²SCAN single point with Bader charges (32 atoms, 432 k-points, spin-polarised): 2.0 min on 16 vCPUs (AMD EPYC)."]}}